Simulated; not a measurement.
{"formula": "Ba3Ho2P4S16", "space_group": "Pbcn", "property": "relaxed structure and ground state", "method": {"name": "vdW-DF2", "program": "VASP 6.6.1", "in_general": "The crystal is relaxed with density functional theory in VASP, a plane-wave PAW code, using vdW-DF2, a nonlocal van der Waals functional, with spin. DFT starts from a learned potential's guess (PET-MAD or PET-OMat) where that lies near the starting structure, and from the starting structure too where the guess goes far. A few collinear magnetic orders are tried wherever a moment survives, and the relaxation keeps the starting symmetry unless such an order lowers it. All this is at 0 K, for perfectly ordered crystals, without zero-point energy, spin–orbit coupling or a Hubbard U. VASP gives the energies, forces and stresses, and our own optimiser moves the atoms and the cell, with the stress corrected for the finite cutoff.", "caveats": ["Holding 4f in the core can leave false steps in formation energy against La and Lu, which keep it in the valence. We haven't measured them in vdW-DF2. A frozen 4f shell overstates the lanthanides' contraction. In our r²SCAN tests against measured cells, insulators' volumes were typically 2% too large with Pr or Nd and 1 to 2% too small with Dy to Tm, against 0.5% too large with Y, La or Lu.", "Our PAW files hold the 4f electrons of Ho in the core, as those of a trivalent ion, so its 4f moments and levels are left out unless a method treats that shell by name."]}, "notes": ["Ho is calculated as trivalent, with its 4f electrons held in the core, so their moment and levels are left out.", "Holding 4f in the core can leave false steps in formation energy against La and Lu, which keep it in the valence. We haven't measured them in vdW-DF2. A frozen 4f shell overstates the lanthanides' contraction. In our r²SCAN tests against measured cells, insulators' volumes were typically 2% too large with Pr or Nd and 1 to 2% too small with Dy to Tm, against 0.5% too large with Y, La or Lu."], "values": {"volume_Å3_per_atom": 26.96, "density_g_per_cm3": 3.4, "formation_energy_eV_per_atom": -1.266, "band_gap_eV": 2.2, "least_direct_gap_eV": 2.2, "magnetic_order_without_4f_moments": "none"}, "structure": {"cell": {"a": 19.705, "b": 10.549, "c": 12.967}, "sites": [["Ba", "4c", 0, 0.1177, 0.25], ["Ba", "8d", 0.2264, 0.2117, 0.61], ["Ho", "8d", 0.0738, 0.3706, 0.888], ["P", "8d", 0.1028, 0.4935, 0.1412], ["P", "8d", 0.131, 0.0612, 0.9519], ["S", "8d", 0.0167, 0.3869, 0.0991], ["S", "8d", 0.0324, 0.1196, 0.9147], ["S", "8d", 0.0689, 0.3221, 0.6709], ["S", "8d", 0.1469, 0.0688, 0.1133], ["S", "8d", 0.1494, 0.117, 0.3945], ["S", "8d", 0.1517, 0.433, 0.2708], ["S", "8d", 0.1674, 0.4971, 0.5157], ["S", "8d", 0.1915, 0.2079, 0.8863]], "relaxed_in": "vdW-DF2", "starting_structure": "a measured one from the Crystallography Open Database", "before_relaxation": {"space_group": "Pbcn", "cell": {"a": 19.088, "b": 10.248, "c": 12.565}, "sites": [["Ba", "4c", 0, 0.1194, 0.25], ["Ba", "8d", 0.2275, 0.2105, 0.6114], ["Ho", "8d", 0.0733, 0.372, 0.8869], ["P", "8d", 0.1023, 0.4949, 0.1396], ["P", "8d", 0.131, 0.0621, 0.9515], ["S", "8d", 0.0157, 0.3869, 0.0988], ["S", "8d", 0.0315, 0.1194, 0.9145], ["S", "8d", 0.0691, 0.3194, 0.6691], ["S", "8d", 0.1469, 0.0697, 0.113], ["S", "8d", 0.1502, 0.1173, 0.3942], ["S", "8d", 0.1522, 0.4328, 0.2698], ["S", "8d", 0.1677, 0.494, 0.5137], ["S", "8d", 0.1921, 0.2078, 0.8853]]}}, "measured": ["The calculation began from the structure of COD 4000673 (Klawitter et al., Chemistry of Materials, 2005, doi:10.1021/cm051860n)."], "notes_on_the_results": {"notes": ["Relaxed Ba₃Ho₂P₄S₁₆: space group Pbcn, 100 atoms in the primitive cell, 26.96 Å³ per atom, 3.40 g/cm³", "Neighbours: Ba1 has 8 S at 3.35 to 3.49 Å [distorted BaS₈ cube]. Ba2 has 9 S at 3.32 to 3.65 Å. Ho has 8 S at 2.79 to 3.12 Å. P1 and P2 have 4 S at 2.04 to 2.13 Å. S1 and S3 have 1 P at 2.09 to 2.11 Å, 2 Ho at 2.86 to 3.12 Å and 1 Ba at 3.41 to 3.46 Å. S2 and S6 have 1 P at 2.04 to 2.09 Å, 1 Ho at 2.79 to 2.99 Å and 1 Ba at 3.35 to 3.53 Å. S4 has 1 P at 2.12 Å and 3 Ba (1 at 3.35, 1 at 3.40 and 1 at 3.43 Å). S5 has 1 P at 2.05 Å and 2 Ba at 3.33 and 3.49 Å. S7 and S8 have 1 P at 2.07 to 2.13 Å, 1 Ho at 2.84 to 2.89 Å and 2 Ba at 3.32 to 3.65 Å. The shortest Ba–P distance is 3.97 Å.", "Formation energy: −1.266 eV per atom, from bcc Ba (space group Im-3m), hcp Ho (space group P6_3/mmc), black P (space group Cmce; measured enthalpies usually start from red P or else from white P, which lies higher) and orthorhombic S₈ (space group Fddd).", "Magnetism: no moments survive from a start with parallel spins. Ho's 4f moment is left out, since its 4f electrons are held in the core.", "Band gap (vdW-DF2): 2.20 eV, direct, at a point near k = (0, 0, 0.17). The conduction bands are as low at a point near k = (0.05, 0.31, 0.21), to within 0.01 eV. Here k is in the reciprocal axes of the conventional cell."]}, "run_times": {"this_calculation": ["The learned potential PET-OMat, first guess at the structure, which DFT may not use (100 atoms): 23 s on 4 vCPUs (AMD EPYC).", "VASP, vdW-DF2 single point, 2 runs (100 atoms): 32 min (4 k-points, spin-polarised, light settings) and 55 min (8 k-points) on 32 vCPUs (AMD EPYC).", "The learned potential PET-OMat, finite-difference Hessian to precondition DFT's relaxation (100 atoms): 25 s on 4 vCPUs (AMD EPYC).", "VASP, vdW-DF2 relaxation (100 atoms, 4 k-points, 5 steps): 2.6 h on 32 vCPUs (AMD EPYC).", "VASP, vdW-DF2 single point with band energies (100 atoms, 4 k-points, bands at 65 k-points): 6.9 h on 32 vCPUs (AMD EPYC).", "Together these used 351 vCPU-hours."]}}